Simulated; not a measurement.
{"formula": "ScNiZn", "space_group": "Pnma", "property": "relaxed structure and formation energy", "method": {"name": "r²SCAN", "program": "dft", "known_error": "On alloys and other crystals with few anions or none in our tests, it missed measured formation enthalpies by 0.05 eV per atom and volumes by 1.5% on average. Its competing phases and elements may have used any of our builds. Put on one zero, their energies agreed within 0.13 meV per atom in nine of ten, but about one magnetic run in fifty ended in another state."}, "notes": ["A learned potential took the relaxation's first steps, and DFT finished it. No distortion of lower symmetry was looked for, except any that an order of spins or orbitals brings, so the crystal may be unstable against one.", "The hull is built from a list of measured and predicted phases of these elements, in the same method. Most of those were relaxed by a learned potential and then loosely by DFT, which in a few left the potential's cell as it was.", "In our tests the cohesive energies of 22 transition metals missed by 0.4 eV per atom on average, and a compound carries its elements' errors in proportion.", "The states at the Fermi level are averaged over about 0.1 eV.", "The formation energy is relative to hcp Sc (ferromagnetic in r²SCAN, unlike the real metal; the moments lower that metal by about 40 meV per Sc atom), ferromagnetic fcc Ni and hcp Zn."], "structure": {"cell": {"a": 6.297, "b": 3.809, "c": 7.643}, "sites": [["Sc", "4c", 0.0418, 0.25, 0.1805], ["Ni", "4c", 0.251, 0.25, 0.8682], ["Zn", "4c", 0.1384, 0.25, 0.5572]], "relaxed_in": "r²SCAN", "before_relaxation": {"source": "a calculated one from the Open Quantum Materials Database", "space_group": "Pnma", "cell": {"a": 6.308, "b": 3.886, "c": 7.623}, "sites": [["Sc", "4c", 0.0391, 0.25, 0.1818], ["Ni", "4c", 0.25, 0.25, 0.8716], ["Zn", "4c", 0.1426, 0.25, 0.5586]]}}, "values": {"formation_energy_eV_per_atom": -0.46, "energy_above_hull_meV_per_atom": 20, "cohesive_energy_eV_per_atom": 3.84, "band_gap_eV": 0.0, "states_at_fermi_level_per_eV_per_atom": 0.49, "unenhanced_sommerfeld_coefficient_mJ_per_K2_per_mol_of_atoms": 1.16, "density_g_per_cm3": 6.12, "volume_Å3_per_atom": 15.28, "magnetic_order": "none", "dimensions_of_bonding": 3, "is_polar": false, "nearest_neighbours_Å": {"Ni–Zn": 2.48, "Sc–Ni": 2.68}, "neighbours": {"Sc": "5 Ni (2 at 2.68, 2 at 2.72 and 1 at 2.73 Å), 6 Zn at 2.93 to 3.12 Å and 4 Sc (2 at 3.32 and 2 at 3.39 Å)", "Ni": "4 Zn (1 at 2.48, 2 at 2.49 and 1 at 2.51 Å) and 5 Sc (2 at 2.68, 2 at 2.72 and 1 at 2.73 Å)", "Zn": "4 Ni (1 at 2.48, 2 at 2.49 and 1 at 2.51 Å), 2 Zn at 2.73 Å and 6 Sc at 2.93 to 3.12 Å [distorted cuboctahedron]"}, "shortest_distances_of_other_pairs_Å": {"Ni–Ni": 3.63}, "lowest_mixture_of_other_formulas": [{"formula": "Sc2Ni2Zn3", "space_group": "C2/m", "share_of_atoms": 0.583, "formation_energy_eV_per_atom": -0.447, "structure_is_by_analogy": true}, {"formula": "Sc2Ni2Zn", "space_group": "Immm", "share_of_atoms": 0.417, "formation_energy_eV_per_atom": -0.493, "structure_is_from": "OQMD"}], "energy_above_that_mixture_meV_per_atom": 6}, "notes_on_the_results": {"notes": ["The crystal lies 20 meV per atom above another structure of this formula, one built by analogy with a form of ScPdZn, in space group Cmcm. That structure has a formation energy of −0.480 eV per atom and 15.3 Å³ per atom, and is listed with 6 atoms in its primitive cell. On its own mesh of k-points, that structure's gap is zero in r²SCAN.", "No lower state came from starting with parallel or opposed spins."]}, "run_times": {"relaxation_and_ground_state": ["The learned potential PET-OMat, first guess at the structure, which DFT may not use (12 atoms): 9 s on 4 vCPUs (AMD EPYC).", "r²SCAN single point, 9 runs (12 atoms): from 7 s (200 k-points, light settings) to 22 s (200 k-points, spin-polarised, light settings) on 4 vCPUs (AMD EPYC), summing to 2.0 min.", "r²SCAN single point, 3 runs (spin-polarised, light settings): from 13 s (12 atoms, 200 k-points) to 21 s (24 atoms, 96 k-points) on 16 vCPUs (AMD EPYC), summing to 52 s.", "r²SCAN relaxation, 2 runs (12 atoms): 12 s (200 k-points, 6 steps) and 18 s (480 k-points, 5 steps) on 16 vCPUs (AMD EPYC).", "r²SCAN single point with band energies (12 atoms, 240 k-points, bands at 212 k-points): 13 s on 16 vCPUs (AMD EPYC).", "Together these used 34 vCPU-minutes."]}}